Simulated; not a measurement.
{"formula": "Mg3CuSn", "space_group": "Pmma", "property": "optical response and colour of a metal", "method": {"name": "r²SCAN", "program": "dft", "known_error": "In our tests on 21 metals, its reflectance near 633 nm missed the measured one by 4 percentage points in the median, but by 19 to 28 in copper, TiN and AuAl₂, and in an earlier test by 38 in VN."}, "notes": ["The spectrum is that of independent particles, without local fields or spin–orbit coupling. The free electrons' damping isn't calculated, but taken as 0.1 eV. The transitions between bands are smeared by 0.1 eV, and their lifetimes, which would smooth peaks and dips, are left out.", "A reflectance is a flat surface's at normal incidence, and the colour is that of its mirror reflection in daylight. They and ε are means over polarisations. The film is free-standing and has that mean ε, and the sunlight is AM1.5G. The sphere is far smaller than the wavelength, and a value for a range is a mean over photon energy.", "r²SCAN puts the filled d bands of Cu too high, so any transitions from them begin too low, in a true metal by some tenths of an eV.", "The lowest plasmon is taken as the first energy at which ε₁ rises through zero with an ε₂ under 2, or under 5 if that zero is sharp. The strongest peak of energy loss can lie far higher. Over 8 eV ε₁ often grazes zero, so the plasmon can be many eV wide, and another zero could have counted. Its energy hasn't been tested against measurement."], "structure": {"cell": {"a": 8.727, "b": 3.063, "c": 7.642}, "sites": [["Mg", "2e", 0.25, 0, 0.0612], ["Mg", "4i", 0.0469, 0, 0.7122], ["Cu", "2b", 0, 0.5, 0], ["Sn", "2f", 0.25, 0.5, 0.4411]], "relaxed_in": "r²SCAN", "starting_structure": "a calculated one from the Alexandria database"}, "values": {"unscreened_plasma_energy_of_free_electrons_eV": 6.58, "least_unscreened_plasma_energy_over_polarisations_eV": 5.49, "polarisation_of_plasmon_and_onset": "along b", "lowest_plasmon_eV": 12.07, "interband_onset_eV": null, "reflectance_percent": {"450 nm": 78, "550 nm": 78, "633 nm": 77, "650 nm": 77}, "permittivity_at_633_nm": {"ε1": -25, "ε2": 25}, "interband_ε2": {"0.5 eV": 87, "0.75 eV": 56, "1 eV": 42, "1.25 eV": 28, "1.5 eV": 39, "2 eV": 24, "3 eV": 7.7, "5 eV": 2.4}, "plasmonic_quality_−ε1/ε2_at_633_nm": 0.97, "colour_CIELAB": {"L*": 91, "a*": 0, "b*": 0, "C*": 0}, "sunlight_absorbed_by_an_opaque_piece_percent": 21, "daylight_through_a_10_nm_film_percent": 16, "width_of_hyperbolic_range_eV": 0.0, "absorption_of_a_small_sphere_in_water_um2_per_um3": {"400 to 700 nm": 8.8, "700 to 1350 nm": 2.6}, "mean_interband_ε2_from_800_to_2500_nm": 46}, "ground_state": {"method": "r²SCAN", "program": "dft", "energy_above_hull_meV_per_atom": 172, "magnetic_order": "none"}, "notes_on_the_results": {"notes": ["The free electrons' plasma energy is 6.58 eV (5.9 along a, 8.0 along b and 5.5 along c). The plasmon is given for light polarised along b, where the crystal conducts best. With the transitions between bands, the lowest plasmon lies at 12.07 eV, where that polarisation's ε₁ rises through zero and ε₂, with the free electrons' part, is 0.29.", "Up to 8 eV, the mean ε₂ of the transitions between bands has a local peak of 40 at 1.6 eV. For light polarised along b, the ε₂ of the transitions between bands is already over 1 at 0.3 eV, the lowest energy that is looked at, so no onset is given. A clear window, in which it stays under 1 just above the plasmon, is looked for only where the plasmon lies under 5 eV.", "At 633 nm, depending on the polarisation, it reflects 75% along a, 77% along b and 80% along c, a contrast of 5 points.", "The absorption of a small sphere of it in water has no strong, clear peak between 0.5 and 5 eV, but rises to 140 μm² per μm³ by 5 eV. The sphere's plasmon needs ε₁ near −3.5 and a small ε₂.", "From 1.32 eV to 1.47 eV, ε₁ is negative for one polarisation and positive for another. But to count as hyperbolic it has to be larger in size than ε₂ in both, and no such range is 0.05 eV wide. Within that stretch it comes nearest at 1.40 eV, where ε is −12 + 32i along a, −40 + 20i along b and 5.0 + 49i along c."]}, "run_times": {"this_property": ["r²SCAN single point with independent-particle optics (10 atoms, 320 k-points, 160-point k-mesh for the optics, 123 bands, k·p interpolation between the k-points): 3.2 min on 4 vCPUs (Intel Xeon)."]}}